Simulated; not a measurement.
{"formula": "YRu2B2", "space_group": "Fddd", "property": "Mössbauer parameters", "of": {"nucleus": "99Ru"}, "method": {"name": "r²SCAN", "program": "dft", "known_error": "In our tests its isomer shifts missed 11 measured ones by 0.06 mm/s on average, of a range of 1.9."}, "notes": ["The parameters are for atoms at rest. Velocities are for the γ ray of 89.4 keV. The coupling is eQVzz, for the excited level's tabulated quadrupole moment Q of +231 mb (Stone, IAEA, INDC(NDS)-0833, 2021).", "The isomer shift is against Ru metal, from the density at the nucleus by a straight line that is fitted to the measured shifts of 11 sites. Four of those are complex ions, which we calculated in salts of our own choice. We haven't compared this nucleus's calculated couplings with measured ones."], "caution": "The crystal's structure or ground state is in some doubt; see the notes after the results.", "structure": {"origin_choice": 2, "cell": {"a": 6.611, "b": 8.903, "c": 9.69}, "sites": [["Y", "8a", 0.125, 0.125, 0.125], ["Ru", "16g", 0.125, 0.125, 0.4865], ["B", "16f", 0.125, 0.4359, 0.125]], "relaxed_in": "r²SCAN", "starting_structure": "a calculated one, made by putting other elements into a structure from the Materials Project or the Crystallography Open Database and relaxing it with the learned potential PET-OMat"}, "values": {"sites": {"Ru": {"isomer_shift_mm_per_s": 0.02, "quadrupole_coupling_mm_per_s": 0.83, "Vzz_1e21_V_per_m2": 10.7, "asymmetry": 0.72, "Vzz_axis": "at 60° to its shortest bond (to B)"}}}, "ground_state": {"method": "r²SCAN", "program": "dft", "energy_above_hull_meV_per_atom": 0, "magnetic_order": "none"}, "notes_on_the_results": {"notes": ["By Löwdin's projections, Ru's d orbitals hold 7.27 electrons, and dxy + dx²−y² − (dxz + dyz)/2 − dz² is −0.17, with z along the axis of Vzz. These counts move charge from anions to cations, so they compare only between sites with like neighbours, and to about 0.03 electron. A positive imbalance makes Vzz more positive, but uneven p orbitals, which aren't counted, often outweigh it.", "The remaining notes are on the crystal's structure and ground state.", "Learned potentials relaxed some other structures of this formula and put them higher, and DFT didn't calculate them, so one may still be lower."]}, "run_times": {"this_property": ["r²SCAN single point with electric field gradients, 2 runs (10 atoms): 10 s (1,372 k-points) and 19 s (2,835 k-points) on 16 vCPUs (AMD EPYC).", "r²SCAN single point (10 atoms, 9×9×9 k-mesh): 27 s on 4 vCPUs (AMD EPYC).", "Together these used 9.5 vCPU-minutes."]}}